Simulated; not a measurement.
{"formula": "ZnSiAsP", "space_group": "I2_12_12_1", "property": "elastic stiffness", "method": {"name": "r²SCAN, from the stresses under strains of about 1% with the atoms relaxed, at 0 K", "program": "dft", "known_error": "In our tests of r²SCAN on semiconductors and insulators without moments, the bulk modulus was typically 6% from the measured one (167 crystals), and the shear modulus 4%, mostly too high (57)."}, "notes": ["The constants are the independent ones, in Voigt's notation, with x along a and y in the plane of a and b.", "The first three moduli are a polycrystal's, as Hill's means of Reuss's and Voigt's bounds, and they give the sound speeds and the Debye temperature. The hydrostatic bulk modulus is a single crystal's, in the limit of zero pressure. The minimum conductivity is Cahill's estimate of what vibrations alone would carry in the same solid fully disordered, at high temperature, and isn't the crystal's.", "An elastically stable crystal can still have unstable vibrations.", "The remaining notes are on the crystal's structure and ground state.", "The gap in r²SCAN is typically 20 to 30% too narrow, by our tests."], "values": {"bulk_modulus_GPa": 84.8, "shear_modulus_GPa": 53.8, "young_modulus_GPa": 133, "poisson_ratio": 0.24, "elastically_stable": true, "elastic_constants_GPa": {"C11": 135, "C12": 56.9, "C13": 61.7, "C22": 135, "C23": 61.7, "C33": 133, "C44": 70.5, "C55": 69.3, "C66": 67.7}, "density_g_per_cm3": 4.11, "hydrostatic_bulk_modulus_GPa": 84.8, "bulk_modulus_bounds_GPa": [84.8, 84.8], "shear_modulus_bounds_GPa": [51.3, 56.3], "universal_anisotropy_index": 0.49, "bulk_over_shear_modulus": 1.58, "young_moduli_along_x_y_z_GPa": [98.8, 99.0, 93.1], "linear_compressibilities_along_x_y_z_per_TPa": [3.98, 3.97, 3.83], "longitudinal_sound_speed_km_per_s": 6.17, "transverse_sound_speed_km_per_s": 3.62, "mean_sound_speed_km_per_s": 4.01, "debye_temperature_K": 439, "minimum_lattice_thermal_conductivity_W_per_m_K": 1.0}, "structure": {"cell": {"a": 5.471, "b": 5.51, "c": 10.693}, "sites": [["Zn", "4c", 0, 0.25, 0.1175], ["Si", "4c", 0, 0.25, 0.6213], ["As", "4a", 0.2601, 0, 0.25], ["P", "4b", 0.25, 0.5197, 0]], "relaxed_in": "r²SCAN", "starting_structure": "a calculated one from the Materials Project"}, "ground_state": {"method": "r²SCAN", "program": "dft", "energy_above_hull_meV_per_atom": 8, "magnetic_order": "none"}, "run_times": {"this_property": ["r²SCAN relaxation in a fixed cell for the elastic constants, 6 runs (8 atoms, 128 k-points, 5 steps): 12 to 66 s each on 16 vCPUs, summing to 2.6 min."]}}